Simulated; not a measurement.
{"formula": "Sb2Se3", "space_group": "Pnma", "property": "point defect", "of": {"defect": "Te on Sb's site", "site": ["Sb", "4c", 0.0302, 0.25, 0.1709]}, "method": {"name": "r²SCAN+rVV10 supercell at one k-point, searched from several starting structures in PBEsol, corrected for its size, and set against HSE06's band edges, with the energies of the states that are stable or nearly so from a larger supercell of 120 atoms", "program": "VASP 6.6.1, with our DFT code for the band edges and the permittivity, and pydefect 0.10.1 for the correction", "known_error": "Twenty donors' levels were 0.15 eV from measured ones on average, but the seven deeper than 0.1 eV were 0.4 off and the worst 1.4; formation energies were 0.5 eV off for Schottky and Frenkel pairs, nearly all in halides, and a like calculation of neutral oxygen vacancies was 0.8 eV off; those tests had no larger supercell."}, "notes": ["Only the nearest neighbours are listed, so longer bonds may be left out. An element's sites are numbered in the order in which the structure lists them.", "The remaining notes are on the crystal's structure and ground state.", "Without spin–orbit coupling, a narrow gap in r²SCAN+rVV10 of a compound of Sb, Te, Hg or Tl can be too wide as well as too narrow."], "structure": {"cell": {"a": 12.011, "b": 3.989, "c": 11.603}, "sites": [["Sb", "4c", 0.0302, 0.25, 0.1709], ["Sb", "4c", 0.3552, 0.25, 0.9615], ["Se", "4c", 0.0531, 0.25, 0.6287], ["Se", "4c", 0.2104, 0.25, 0.306], ["Se", "4c", 0.3721, 0.25, 0.5542]], "relaxed_in": "r²SCAN+rVV10", "starting_structure": "a measured one from the Crystallography Open Database"}, "values": {"host_band_gap_eV": 1.41, "stable_charges": [1, -1], "further_charges_may_be_stable": true, "transition_levels": [{"charges": "+1/-1", "above_valence_band_eV": 0.81, "below_conduction_band_eV": 0.6}], "formation_energy_with_fermi_level_at_valence_band_top_eV": {"+1": -0.33, "0": 0.58, "-1": 1.29}, "formation_energy_with_fermi_level_in_mid_gap_eV": 0.38, "growth_for_these_energies": {"favours_the_defect": "most", "chemical_potentials_from_elements_at_0_K_eV": {"Te": -0.03, "Sb": -0.71}, "in_equilibrium_with": ["solid Te₂Se from our own calculations", "solid TeSe₂ from the Materials Project"]}, "capture_of_a_carrier": {"charge_before": -1, "captures": "hole", "zero_phonon_line_eV": 0.71, "relaxation_energy_eV": 0.29, "mean_phonon_energy_meV": 11, "huang_rhys_factor": 26.4, "classical_barrier_to_nonradiative_capture_eV": 0.15, "emission_peak_if_radiative_eV": 0.42, "emission_width_at_300_K_eV": 0.29}}, "ground_state": {"method": "r²SCAN+rVV10", "program": "our DFT code", "energy_above_hull_meV_per_atom": 0, "magnetic_order": "none"}, "notes_on_the_results": {"notes": ["Charges from +1 to −1 were calculated, in a supercell of 60 atoms whose images lie 11.6 Å apart. There, at one mean-value k-point, away from Γ, VASP relaxed 26 defect structures with PBEsol, and then, with r²SCAN+rVV10, the best at each charge that the defect held. A relaxation stops, often at its first step in the second functional, once it is predicted to gain under 4 meV more in the first or 8 meV in the second, and that gain is counted. One that runs out of steps may have up to 50 meV left. The size correction (after Kumagai and Oba) uses a static permittivity of 13 to 111 by axis. Each of two sites of Sb had its own search through the charges. The numbers here are for the site Sb1, on which the defect costs least in r²SCAN+rVV10, to within 0.05 eV, at a charge of −1.", "Aligned by the mean electrostatic potential, HSE06's valence-band top lies 0.17 eV below r²SCAN+rVV10's, and its conduction-band bottom 0.15 eV above r²SCAN+rVV10's, whose gap is 1.08 eV with the supercell's settings. These values leave out spin–orbit coupling, which narrows the ground state's gap by 0.08 eV. Unless it is said below, a deep level stays put while those edges move, so its depth changes by that edge's shift.", "With r²SCAN+rVV10, VASP also relaxed the states that are stable or nearly so in a larger supercell, of 120 atoms whose images lie 16.7 Å apart, and corrected them likewise. That changed their energies by +0.01 eV at +1, +0.02 eV at 0 and +0.06 eV at −1. The results include those changes, while the structures, the relaxation that follows a capture and any other state's energy are the first cell's. Counting from the valence-band top, the first cell alone gave (+1/−1) at 0.78 eV.", "The level (+1/−1) takes more than one electron at once, but there the charge 0 lies 0.10 eV higher, so near that a negative U isn't shown.", "At a charge of +1, it has 6 Se at 2.61 to 3.28 Å, where Sb had 6 Se at 2.67 to 3.23 Å. At a charge of −1, it has 4 Se at 2.59 to 3.34 Å, where Sb had 6 Se at 2.67 to 3.23 Å (of which 2 Se are now 3.46 to 3.50 Å away).", "At a charge of −1 the defect can capture a hole from the valence-band top, which frees 0.71 eV. The atoms then move, by 5.5 amu^½ Å in mass-weighted distance, and give 0.29 eV to phonons, so the emission peaks at 0.42 eV. Of that relaxation, 0.08 eV is the correction for the cell's size, mostly for the ions' polarisation beyond it. The motion and its forces are only those within the cell. By the forces that set off that motion, the phonons' mean energy is 11 meV, and so the Huang–Rhys factor is 26. That makes the band 0.13 eV wide at half its height in the cold, and 0.29 eV at 300 K. The two states' parabolas cross 0.15 eV up, which is the classical barrier to capture without light. Any error in HSE06's gap passes into these energies. This capture is at the level (0/−1), 0.71 eV above the valence-band top and 0.70 eV below the conduction-band bottom. That isn't among the levels above, since the state at a charge of 0 misses being stable by 0.10 eV where it comes nearest. In that state, with one unpaired electron and 64% of the atoms' spin on one Te and one Se, it has 6 Se at 2.60 to 3.32 Å, where Sb had 6 Se at 2.67 to 3.23 Å. Stiff modes rule the phonons' mean energy, so the Huang–Rhys factor is a lower bound. In our tests in GaN, this method's emission peaks were 0.15 to 0.9 eV too low.", "The levels on the other site are only for information, and are from r²SCAN+rVV10's energies in the first supercell, counted from HSE06's valence-band top. On Sb2 it costs 0.04 eV less in mid-gap, and has (+1/−1) at 0.92 eV.", "With the Fermi level less than 0.33 eV above the valence-band top, or less than 0.12 eV below the conduction-band bottom, its energy is below zero, so it would form until it had pushed the Fermi level back."]}, "run_times": {"this_property": ["Our DFT code, r²SCAN single point (20 atoms, 20 k-points): 16 s on 4 vCPUs (AMD EPYC).", "Our DFT code, r²SCAN single point (20 atoms, 84 k-points): 13 s on 16 vCPUs (AMD EPYC).", "Our DFT code, r²SCAN single point with band energies, 3 runs (20 atoms, 20 k-points): from 10 s (bands at 41 k-points) to 18 s (bands at 59 k-points) on 16 vCPUs (AMD EPYC), summing to 44 s.", "Our DFT code, r²SCAN single point with band energies (20 atoms, 32 k-points, bands at 4 k-points): 24 s on 4 vCPUs (AMD EPYC).", "Our DFT code, HSE06 single point with band energies (20 atoms, 32 k-points, bands at 4 k-points): 4.3 min on 32 vCPUs (AMD EPYC).", "Our DFT code, r²SCAN DFPT Γ-point phonons, permittivity and Born charges with their ground state (20 atoms, 40 k-points, 240-point k-mesh for the density and further k-points of its own for the field's response): 8.1 min on 16 vCPUs (AMD EPYC).", "Our DFT code, r²SCAN DFPT Γ-point phonons with their ground state (20 atoms, 162 k-points): 3.9 min on 16 vCPUs (AMD EPYC).", "pydefect, finite-size charge corrections, 27 runs: 2 to 4 s each on 4 vCPUs (AMD EPYC), summing to 80 s.", "Its runs, timed or not, include those on the perfect crystal, and any on an element, but not those behind its hull of competing phases."]}}